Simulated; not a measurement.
{"formula": "Fr2RbBr3", "space_group": "P-3m1", "property": "electric field gradients and quadrupole couplings", "method": {"name": "r²SCAN+rVV10", "program": "dft", "known_error": "In our tests on 74 crystals, 83 quadrupole couplings of various elements lay typically 10% from the measured ones, and within 25% four times in five, though small ones can be far off."}, "notes": ["The gradients are for atoms at rest. Vzz is the tensor's principal value of largest size. A coupling is the size of eQVzz/h, for the isotope's tabulated quadrupole moment Q (Stone, IAEA, INDC(NDS)-0833, 2021). A site's number counts its element's sites in the structure's order.", "We haven't compared a gradient at Fr with measurement, so the known error doesn't cover it.", "The values leave out spin–orbit coupling.", "The remaining notes are on the crystal's structure and ground state.", "Nearly all the compounds of Fr from which the hull is built are copies of like elements' compounds, so a missing competing phase is likelier than usual.", "The gap of a halide in r²SCAN+rVV10 is typically 25 to 35% too narrow, by our tests.", "With spin–orbit coupling a gap in r²SCAN+rVV10 is usually too narrow, so it needn't be nearer the real one than the gap without."], "values": {"sites": {"Fr": {"Vzz_1e21_V_per_m2": -6.16, "asymmetry": 0.0}, "Rb": {"Vzz_1e21_V_per_m2": 1.59, "asymmetry": 0.0, "isotope": "87Rb", "quadrupole_coupling_size_MHz": 5.12, "highest_NQR_line_MHz": 2.56}, "Br1": {"Vzz_1e21_V_per_m2": 0.8, "asymmetry": 0.0, "Vzz_axis": "along c", "isotope": "79Br", "quadrupole_coupling_size_MHz": 5.99, "highest_NQR_line_MHz": 3.0}, "Br2": {"Vzz_1e21_V_per_m2": -0.35, "asymmetry": 0.0, "Vzz_axis": "along c", "isotope": "79Br", "quadrupole_coupling_size_MHz": 2.62, "highest_NQR_line_MHz": 1.31}}}, "structure": {"cell": {"a": 5.053, "c": 12.607}, "sites": [["Fr", "2d", "1/3", "2/3", 0.3238], ["Rb", "1a", 0, 0, 0], ["Br", "1b", 0, 0, 0.5], ["Br", "2d", "1/3", "2/3", 0.8528]], "relaxed_in": "r²SCAN+rVV10", "starting_structure": "a guess, made by putting other elements into another crystal's structure, with its cell estimated from like compounds, by learned potentials and a fit to DFT's volumes"}, "ground_state": {"method": "r²SCAN+rVV10", "program": "dft", "energy_above_hull_meV_per_atom": 42, "magnetic_order": "none"}, "notes_on_the_results": {"notes": ["By Löwdin's projections, Br1's p orbital along the axis of Vzz holds 1.93 electrons, and the two across it 1.93 each on average; Br2's p orbital along the axis of Vzz holds 1.93 electrons, and the two across it 1.93 each on average. These counts move charge from anions to cations, so they compare only between sites with like neighbours, and to about 0.03 electron. In our tests an imbalance of under 0.2 electron followed the gradient poorly."]}, "run_times": {"this_property": ["r²SCAN+rVV10 single point with electric field gradients (6 atoms, 144 k-points): 20 s on 4 vCPUs (Intel Xeon).", "r²SCAN+rVV10 single point (6 atoms, 144 k-points): 29 s on 4 vCPUs (Intel Xeon).", "Together these used 3.3 vCPU-minutes."]}}